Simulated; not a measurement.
{"formula": "Nb4Ni2N", "space_group": "Fd-3m", "property": "orbital make-up of the electronic states", "method": {"name": "r²SCAN, with Löwdin's projections of the states", "program": "our DFT code", "known_error": "In our tests on 61 crystals, our DFT code and VASP agreed within 0.05 eV on a centre and 1 point on a share nine times in ten, but another choice of orbitals often changes a share by 10 to 60% of itself, and typically moves a centre by 0.1 eV, or by 0.3 for an early metal's d and 0.7 for a metal's p."}, "notes": ["Our DFT code projects the states on free atoms' orbitals, made orthogonal by Löwdin's method, and our own script averages over energy, so counts and shares are approximate.", "A shell's centre is the mean energy of the middle 80% of its filled states, over all its element's atoms, and its marks are the means around their 10% and 90% points. Its count includes its share of the bonds, so a formally empty shell has one too.", "What a shell has below the lowest energy that is counted, as in the 2s bands of N, O and F, is left out, so its count can be short.", "Energies are from the Fermi level, and states are counted down to −12 eV. A shell may have gaps between its marks, so its centre is a mean and needn't be a level. Weight in a distant band can pull a mark far out, and the centre too.", "Densities of states are of both spins, and are converged to about 5%, except beside narrow peaks and in dips. Those at the Fermi level are averaged over about 0.1 eV, so beside a steep edge they take in its tail.", "The rest of the states lies in shells that aren't named, such as most elements' outer s, or in no orbital, as between the atoms. Most metals' empty p shells aren't projected on, so their neighbours' counts and shares take in part of that weight."], "structure": {"origin_choice": 2, "cell": {"a": 11.586}, "sites": [["Nb", "16c", 0, 0, 0], ["Nb", "48f", 0.4423, 0.125, 0.125], ["Ni", "32e", 0.2042, 0.2042, 0.2042], ["N", "16d", 0.5, 0.5, 0.5]], "relaxed_in": "r²SCAN", "starting_structure": "a calculated one from the Materials Cloud three-dimensional crystals database, as copied in the data set Massive Atomic Diversity"}, "values": {"filled_shells": {"Nb 4d": {"electrons_per_atom": 4.1, "centre_eV": -2.38, "lower_mark_eV": -5.4, "upper_mark_eV": -0.4}, "Ni 3d": {"electrons_per_atom": 8.8, "centre_eV": -2.17, "lower_mark_eV": -3.5, "upper_mark_eV": -0.6}, "N 2p": {"electrons_per_atom": 4.0, "centre_eV": -5.89, "lower_mark_eV": -7.1, "upper_mark_eV": -4.0}}, "states_at_the_fermi_level_per_eV_per_atom": 0.58, "mean_states_per_eV_per_atom_in_ranges_from_the_fermi_level": {"−1.5 to 0 eV": 1.04, "−0.3 to 0 eV": 1.03, "0 to 0.3 eV": 0.46, "0 to 1.5 eV": 0.48}, "shares_at_the_fermi_level_percent": {"Nb 4d": 59, "Ni 3d": 32, "N 2p": 1, "the rest": 8}, "states_at_the_fermi_level_per_eV_per_atom_of_its_element": {"Nb 4d": 0.59, "Ni 3d": 0.65, "N 2p": 0.058}}, "ground_state": {"method": "r²SCAN", "program": "our DFT code", "energy_above_hull_meV_per_atom": 0, "magnetic_order": "none"}, "notes_on_the_results": {"notes": ["Within 1.5 eV of the Fermi level the density of states, per eV and atom and averaged over about 0.1 eV, is highest (1.46) at −0.55 eV. It stays above half of that from −2.93 to −0.08 eV, which reaches beyond those 1.5 eV. Within 1.5 eV of the Fermi level it is lowest (0.22) at +0.35 eV."]}, "run_times": {"this_property": ["Our DFT code, r²SCAN single point with density of states (28 atoms, 6×6×6 k-mesh, 10×10×10 k-mesh for the density of states): 33 s on 16 vCPUs (AMD EPYC)."]}}